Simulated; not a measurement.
{"formula": "BiNi2InO6", "space_group": "R3", "property": "dielectric response", "method": {"name": "r²SCAN+U (U = 2.4 eV on Ni) finite displacements for the vibrations and the Born charges, by forces and Berry phases, and HSE06 perturbation theory for the electronic permittivity, at 0 K, in its magnetic order", "program": "dft", "known_error": "In our tests of this method on magnetic insulators in which HSE06 gave a value, most of them with a U, the electronic permittivity was typically 5% from the measured one (12 crystals, whose mean errors reached 10%), and the static one typically 7% (15, many measured at room temperature, whose mean errors reached 21%)."}, "notes": ["Perturbation theory here doesn't take r²SCAN with spin, so the electronic permittivity is HSE06's, on the same structure.", "r²SCAN can greatly overstate the polar distortion of a salt of Pb or Bi, and the frequencies and the static permittivity may then be well off.", "The indices and the reflectance, at normal incidence, hold well below the gap and above the vibrations, and the polarisability is by Clausius and Mossotti's relation. A single permittivity is a mean over directions, and the single index and the reflectance follow from the mean electronic permittivity. The principal indices are listed lowest first, and the birefringence is their spread.", "Tensors have x along a and y in the plane of a and b, and a Born tensor is that of the atom at its site's listed position, with a row for each direction of the field. An element's sites are numbered in the structure's order.", "The listed frequencies are harmonic, at Γ and transverse, with each degenerate set given once. Stability away from Γ wasn't calculated.", "The static permittivity is for a cell that keeps its shape, so it leaves out any part from a piezoelectric strain.", "The values leave out spin–orbit coupling.", "The remaining notes are on the crystal's structure and ground state.", "In our tests on oxides of divalent Mn or Ni, the gap in r²SCAN with a U was mostly too narrow, by up to 1.8 eV.", "r²SCAN+U can choose the wrong magnetic order, or give one to a crystal that really has none."], "caution": "Some of these results are doubtful; see the notes after them.", "structure": {"cell": {"a": 5.318, "c": 14.183}, "sites": [["Bi", "3a", 0, 0, 0], ["Ni", "3a", 0, 0, 0.2054], ["Ni", "3a", 0, 0, 0.7039], ["In", "3a", 0, 0, 0.494], ["O", "9b", 0.0382, 0.3579, 0.2731], ["O", "9b", 0.0477, 0.688, 0.7716]], "relaxed_in": "r²SCAN+U (U = 2.4 eV on Ni)", "starting_structure": "a calculated one from the Alexandria database"}, "values": {"static_permittivity": 11.8, "electronic_permittivity": 5.22, "ionic_permittivity": 6.61, "refractive_index": 2.28, "principal_refractive_indices": [2.241, 2.306, 2.306], "birefringence": 0.065, "reflectance_below_the_gap": 0.153, "electronic_polarisability_Å3_per_formula_unit": 16.2, "static_permittivity_tensor": [[11.0, 0, 0], [0, 11.0, 0], [0, 0, 13.5]], "electronic_permittivity_tensor": [[5.32, 0, 0], [0, 5.32, 0], [0, 0, 5.02]], "born_charges_e": [{"site": "Bi", "mean": 4.59, "tensor": [[4.57, -0.38, 0], [0.38, 4.57, 0], [0, 0, 4.64]]}, {"site": "Ni1", "mean": 1.99, "tensor": [[1.9, -0.19, 0], [0.19, 1.9, 0], [0, 0, 2.17]]}, {"site": "Ni2", "mean": 1.86, "tensor": [[1.97, 0.15, 0], [-0.15, 1.97, 0], [0, 0, 1.64]]}, {"site": "In", "mean": 3.68, "tensor": [[3.63, 0.64, 0], [-0.64, 3.63, 0], [0, 0, 3.78]]}, {"site": "O1", "mean": -2.0, "tensor": [[-2.08, -0.23, 0.46], [-0.08, -1.96, -0.06], [0.54, -0.09, -1.96]]}, {"site": "O2", "mean": -2.04, "tensor": [[-2.23, -0.04, 0.11], [-0.05, -1.78, 0.41], [0.11, 0.51, -2.11]]}], "infrared_active_frequencies_cm-1": [144, 167, 182, 209, 251, 267, 290, 299, 332, 388, 390, 428, 433, 498, 503, 536, 581, 607], "permittivity_that_each_adds": [0.01, 0.26, 0.82, 0.28, 0.01, 0.29, 0.13, 1.06, 0.9, 0.04, 0.65, 1.28, 0.32, 0.19, 0.11, 0.09, 0.15, 0.01], "other_optical_frequencies_cm-1": [], "highest_polar_longitudinal_frequency_cm-1": 617}, "ground_state": {"method": "r²SCAN+U", "program": "dft", "energy_above_hull_meV_per_atom": 0, "magnetic_order": "ferrimagnetic"}, "notes_on_the_results": {"notes": ["Of the 6.61 that the ions add to the mean permittivity, 1.28 comes from the vibration at 428 cm⁻¹ (kinetic energy 92% O), 1.06 from that at 299 cm⁻¹ (71% O and 25% Ni) and 0.90 from that at 332 cm⁻¹ (91% O). The lowest vibration that adds 0.1 or more is at 167 cm⁻¹ (48% In, 37% Bi and 11% Ni), and adds 0.26. The polar vibrations' mean frequency, weighted by what each adds and taken over inverse squares, is 284 cm⁻¹.", "The lowest optical vibration's kinetic energy is 42% In, 30% Bi and 25% Ni, and the highest one's 100% O.", "Where the gap without exact exchange is narrow or closed, as it is here, HSE06's electronic permittivity can be far off.", "For comparison, the crystal was relaxed again and calculated wholly in PBEsol, with a U of 6.2 eV on Ni. Its volume there is 0.1% larger. Its gap on the k-mesh is then 0.60 eV. That gives a mean electronic permittivity of 6.48 and a static one of 13.3, with the lowest vibration at 139 cm⁻¹. That relaxation, and any run in PBEsol with phonons or Berry phases, count in this record's times, but not in its values.", "The remaining notes are on the crystal's structure and ground state.", "Its opposed Ni moments are equal, as in an antiferromagnet, and it counts as ferrimagnetic only because no symmetry relates their sites."]}, "run_times": {"this_property": ["r²SCAN+U finite-difference Γ-point phonons with their ground state (10 atoms, 6×6×6 k-mesh, spin-polarised): 4.2 min on 16 vCPUs (Intel Xeon).", "r²SCAN+U single point with Berry-phase polarisation (10 atoms, 7×7×7 k-mesh, spin-polarised): 42 s on 4 vCPUs (Intel Xeon).", "r²SCAN+U single point with Berry-phase polarisation, 20 runs (10 atoms, 7×7×7 k-mesh, spin-polarised): 29 to 52 s each on 16 vCPUs (Intel Xeon), summing to 14 min.", "HSE06 single point (10 atoms, 4×4×4 k-mesh, spin-polarised): 39 s on 16 vCPUs (Intel Xeon).", "HSE06 DFPT permittivity and Born charges with their ground state (10 atoms, 4×4×4 k-mesh, further k-points of its own for the field's response, spin-polarised): 26 min on 16 vCPUs (Intel Xeon).", "PBEsol+U single point, 3 runs (10 atoms, spin-polarised): from 10 s (98 k-points) to 29 s (400 k-points) on 4 vCPUs (AMD EPYC), summing to 61 s.", "PBEsol+U relaxation (10 atoms, 196 k-points, spin-polarised, 4 steps): 11 s on 16 vCPUs (AMD EPYC).", "PBEsol+U single point with band energies (10 atoms, 7×7×7 k-mesh, bands at 173 k-points, spin-polarised): 18 s on 16 vCPUs (AMD EPYC).", "PBEsol+U single point with band energies (10 atoms, 7×7×7 k-mesh, bands at 25 k-points, spin-polarised): 22 s on 4 vCPUs (AMD EPYC).", "PBEsol+U DFPT Γ-point phonons, permittivity and Born charges with their ground state (10 atoms, 7×7×7 k-mesh, further k-points of its own for the field's response, spin-polarised): 2.9 min on 16 vCPUs (Intel Xeon).", "Together these used 13 vCPU-hours."]}}